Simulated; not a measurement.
{"material": "amorphous Si₁O₁.₄₅N₀.₃₆ on In₂AsP", "family": "amorphous insulators on silicon, germanium and other cubic channels", "design": {"channel": "In2AsP", "host": "Si", "guest": "Si", "share": 0.4, "nitrogen": 0.2}, "what": "one periodic stack of amorphous Si₁O₁.₄₅N₀.₃₆ and In₂AsP(001), with two interfaces", "formula": "In48As20N24O98P20Si61", "method": "A stack is periodic, with two abrupt interfaces on In₂AsP(001), and has no native oxide, interlayer, hydrogen or fixed charge. Both of the channel's faces end in In. The insulator has just enough extra anions to take the electrons of the faces' cut bonds. The channel is an unstrained, ordered cell of eight atoms, and not a random alloy. The insulator was melted and quenched between the faces by the learned potential PET-MAD, with every mass set to 25 u, under restraints that keep the channel whole, its back bonds free of anions, the anions apart and the film unpolarised. Then r²SCAN relaxed it for up to about eight steps at one k-point, with the channel's inner planes held, and lined up the two sides by the potentials at their atoms. The insulator's edges are medians over 6 cells of the glass alone, which PET-MAD quenched and r²SCAN relaxed. They are from PBE0 with 1/ε∞ of exact exchange, in one snapshot of PET-MAD's zero-point and 300 K vibrations. The channel's edges are HSE06's at r²SCAN's lattice, with the valence edge raised as spin–orbit coupling raises r²SCAN's. The code is our DFT code, but for the channel's lattice and spin–orbit shift and the glass's ε∞, which are VASP's.", "check_against_measurements": {"summary": "This method failed its check, against internal photoemission from one group on 12 channels and photoemission from seven groups on silicon. Between channels, a change in the insulator's conduction edge over the channel's valence edge was 0.68 eV off (root mean square), where 0.5 was allowed and predicting no change gives 0.70. A change of insulator was 0.69 eV off for electrons, against 0.64, and 0.87 for holes, against 0.92. Without silica, both were about twice as far off as predicting no change. Against internal photoemission, the conduction edges of insulators other than silica lay 0.5 eV too low on silicon, on average, and 0.5 eV too high on germanium. Barriers for holes were 0.7 eV too high on average, and Al₂O₃'s and HfO₂'s on silicon 0.9 to 2.3 eV too high. Nine of the alloy channels weren't compared, SiGe among them. The channel's gap, which the barrier for electrons subtracts, is unchecked, as are the density, the permittivity and the bonds.", "properties": {}}, "caveats": ["The potential feels no long-range field, and it sets where the ions near the interface end up, and so the interface's dipole. Melting eight pairs again in r²SCAN moved their mean barriers by up to 0.7 eV, and the standard errors leave that out.", "A stack has a gap if r²SCAN gives it over 0.3 eV at its one k-point. The others are averaged in, and the mean is unsound if they are the majority.", "By our own rule, a cell is partly crystallised if its cations' strongest Bragg peak is over half a perfect crystal's. Glassy ones have 0.15 to 0.4 of it, and some lie between.", "The hybrid's gaps of these glasses can miss those of real films by about 2 eV either way. Silica's is 9.9 eV against a measured 8.9 (Afanas'ev and Stesmans, 2000)."], "this_stack": {"electron_barrier_ev": null, "hole_barrier_ev": null, "r2scan_gap_at_one_k_point_ev": 0.111}, "mean_of_all_stacks": {"electron_barrier_ev": null, "hole_barrier_ev": null, "percent_with_a_gap": 40.0}, "partly_crystallised": false, "strongest_bragg_peak_of_the_cations": 0.164, "mean_atom_of_the_channel_faces": {"bonds_to_insulator_anions": 2.125, "bonds_to_insulator_cations": 0.062, "bonds_along_the_face": 0.0, "share_with_under_four_bonds": 0.125}, "largest_force_left_ev_angstrom": 0.103, "quench_ps": 13.8, "structure_from_learned_potential": {"lattice_angstrom": [[12.012, 0.0, 0.0], [0.0, 12.012, 0.0], [0.0, 0.0, 33.881]], "sites_fractional": [["In", 0.9222, 0.9379, 0.45], ["In", 0.2537, 0.253, 0.4391], ["In", 0.03, 0.5313, 0.441], ["In", 0.219, 0.7582, 0.4402], ["In", 0.5049, 0.0197, 0.4376], ["In", 0.7421, 0.2012, 0.4485], ["In", 0.5028, 0.4929, 0.4403], ["In", 0.7655, 0.7684, 0.419], ["P", 0.132, 0.3817, 0.3989], ["As", 0.3739, 0.1311, 0.3914], ["P", 0.1072, 0.8885, 0.4006], ["As", 0.3635, 0.6239, 0.4016], ["P", 0.6286, 0.3579, 0.4025], ["As", 0.8698, 0.1105, 0.3959], ["P", 0.6071, 0.8798, 0.3923], ["As", 0.8892, 0.6144, 0.3894], ["In", 0.0006, 0.2472, 0.3562], ["In", 0.2402, 0.9965, 0.3539], ["In", 0.0117, 0.756, 0.3519], ["In", 0.2491, 0.5012, 0.3528], ["In", 0.5094, 0.2553, 0.3525], ["In", 0.74, 0.9998, 0.3513], ["In", 0.4946, 0.7403, 0.3538], ["In", 0.7379, 0.4891, 0.3552], ["P", 0.125, 0.125, 0.3102], ["As", 0.375, 0.375, 0.3102], ["P", 0.125, 0.625, 0.3102], ["As", 0.375, 0.875, 0.3102], ["P", 0.625, 0.125, 0.3102], ["As", 0.875, 0.375, 0.3102], ["P", 0.625, 0.625, 0.3102], ["As", 0.875, 0.875, 0.3102], ["In", 0.004, 0.0, 0.2659], ["In", 0.246, 0.25, 0.2659], ["In", 0.004, 0.5, 0.2659], ["In", 0.246, 0.75, 0.2659], ["In", 0.504, 0.0, 0.2659], ["In", 0.746, 0.25, 0.2659], ["In", 0.504, 0.5, 0.2659], ["In", 0.746, 0.75, 0.2659], ["P", 0.125, 0.375, 0.2216], ["As", 0.375, 0.125, 0.2216], ["P", 0.125, 0.875, 0.2216], ["As", 0.375, 0.625, 0.2216], ["P", 0.625, 0.375, 0.2216], ["As", 0.875, 0.125, 0.2216], ["P", 0.625, 0.875, 0.2216], ["As", 0.875, 0.625, 0.2216], ["In", 0.004, 0.25, 0.1773], ["In", 0.246, 0.0, 0.1773], ["In", 0.004, 0.75, 0.1773], ["In", 0.246, 0.5, 0.1773], ["In", 0.504, 0.25, 0.1773], ["In", 0.746, 0.0, 0.1773], ["In", 0.504, 0.75, 0.1773], ["In", 0.746, 0.5, 0.1773], ["P", 0.125, 0.125, 0.1329], ["As", 0.375, 0.375, 0.1329], ["P", 0.125, 0.625, 0.1329], ["As", 0.375, 0.875, 0.1329], ["P", 0.625, 0.125, 0.1329], ["As", 0.875, 0.375, 0.1329], ["P", 0.625, 0.625, 0.1329], ["As", 0.875, 0.875, 0.1329], ["In", 0.0127, 0.9979, 0.0873], ["In", 0.2401, 0.2547, 0.0895], ["In", 0.0124, 0.4974, 0.0868], ["In", 0.2565, 0.7465, 0.0868], ["In", 0.5066, 0.0005, 0.0871], ["In", 0.7511, 0.2462, 0.0887], ["In", 0.5049, 0.5015, 0.0889], ["In", 0.7519, 0.7469, 0.0898], ["P", 0.1488, 0.3887, 0.0421], ["As", 0.3848, 0.1452, 0.0485], ["P", 0.1424, 0.8792, 0.0421], ["As", 0.3943, 0.6264, 0.039], ["P", 0.6443, 0.3884, 0.047], ["As", 0.8945, 0.1398, 0.04], ["P", 0.6436, 0.8717, 0.0407], ["As", 0.8964, 0.6447, 0.0458], ["In", 0.0024, 0.3008, 0.9984], ["In", 0.2616, 0.0214, 0.0031], ["In", 0.0397, 0.7449, 0.9924], ["In", 0.2819, 0.5309, 0.9792], ["In", 0.4996, 0.2948, 0.0057], ["In", 0.7985, 0.9752, 0.005], ["In", 0.5636, 0.713, 0.9961], ["In", 0.7815, 0.4991, 0.0054], ["O", 0.7558, 0.0829, 0.7104], ["O", 0.6786, 0.5038, 0.5007], ["O", 0.0108, 0.9916, 0.665], ["O", 0.8068, 0.6817, 0.4782], ["O", 0.8088, 0.9208, 0.6508], ["O", 0.8199, 0.7642, 0.8353], ["N", 0.1583, 0.3728, 0.5786], ["O", 0.2183, 0.2947, 0.73], ["Si", 0.5185, 0.9667, 0.5879], ["O", 0.3457, 0.2511, 0.8306], ["O", 0.2724, 0.722, 0.4944], ["N", 0.0229, 0.2376, 0.5279], ["O", 0.4083, 0.2154, 0.9222], ["Si", 0.998, 0.9189, 0.9289], ["Si", 0.3926, 0.33, 0.5234], ["O", 0.1509, 0.341, 0.8582], ["O", 0.1969, 0.7761, 0.6355], ["O", 0.8354, 0.9022, 0.7393], ["O", 0.201, 0.7655, 0.8767], ["N", 0.933, 0.8488, 0.5081], ["O", 0.5894, 0.5834, 0.8615], ["O", 0.9406, 0.878, 0.8873], ["O", 0.9497, 0.4121, 0.5488], ["Si", 0.0369, 0.3091, 0.5715], ["Si", 0.541, 0.0261, 0.7941], ["O", 0.4812, 0.4053, 0.8936], ["O", 0.1652, 0.1253, 0.688], ["O", 0.8944, 0.0176, 0.8014], ["O", 0.4532, 0.9264, 0.8002], ["Si", 0.4883, 0.1168, 0.9412], ["N", 0.7397, 0.9654, 0.8615], ["Si", 0.2852, 0.0484, 0.5895], ["Si", 0.6785, 0.6302, 0.4836], ["N", 0.1277, 0.7975, 0.5526], ["Si", 0.623, 0.7874, 0.5462], ["Si", 0.5241, 0.7003, 0.8523], ["Si", 0.9929, 0.5249, 0.9521], ["Si", 0.6675, 0.669, 0.6709], ["Si", 0.6762, 0.9034, 0.6539], ["Si", 0.9185, 0.5352, 0.5716], ["O", 0.2608, 0.4007, 0.9178], ["N", 0.5277, 0.0037, 0.912], ["Si", 0.8825, 0.3597, 0.7485], ["Si", 0.0136, 0.8884, 0.5467], ["O", 0.4277, 0.8064, 0.7415], ["O", 0.0748, 0.4354, 0.7935], ["O", 0.1925, 0.1376, 0.8755], ["Si", 0.8852, 0.6322, 0.7212], ["O", 0.6157, 0.9829, 0.6206], ["Si", 0.6786, 0.5774, 0.594], ["O", 0.5134, 0.8028, 0.9499], ["O", 0.2095, 0.11, 0.9564], ["O", 0.6349, 0.6232, 0.4385], ["Si", 0.7323, 0.2421, 0.5394], ["Si", 0.2556, 0.2258, 0.6926], ["O", 0.382, 0.1793, 0.699], ["O", 0.5924, 0.2263, 0.7039], ["O", 0.1244, 0.6392, 0.7722], ["O", 0.2348, 0.71, 0.7075], ["O", 0.611, 0.306, 0.5358], ["N", 0.7905, 0.656, 0.689], ["O", 0.663, 0.3758, 0.847], ["Si", 0.1342, 0.6364, 0.7248], ["N", 0.4637, 0.4351, 0.5022], ["O", 0.0415, 0.987, 0.7411], ["Si", 0.1046, 0.5574, 0.8099], ["Si", 0.1922, 0.4518, 0.6624], ["O", 0.5874, 0.5056, 0.5693], ["N", 0.0358, 0.483, 0.9051], ["N", 0.9893, 0.8803, 0.5975], ["Si", 0.8516, 0.2053, 0.6151], ["O", 0.2744, 0.6758, 0.9457], ["O", 0.9075, 0.6304, 0.5392], ["N", 0.058, 0.6674, 0.4821], ["N", 0.2646, 0.3245, 0.6541], ["O", 0.3614, 0.0037, 0.4709], ["O", 0.8139, 0.373, 0.7885], ["O", 0.1494, 0.2173, 0.7988], ["O", 0.372, 0.3319, 0.5701], ["N", 0.41, 0.4064, 0.9709], ["O", 0.8825, 0.3829, 0.8575], ["Si", 0.3022, 0.0918, 0.4991], ["Si", 0.725, 0.2078, 0.6975], ["O", 0.5365, 0.0401, 0.5474], ["N", 0.1554, 0.5037, 0.709], ["O", 0.5656, 0.8255, 0.8666], ["Si", 0.6466, 0.0259, 0.519], ["O", 0.3993, 0.8259, 0.6702], ["O", 0.6498, 0.7784, 0.641], ["O", 0.8008, 0.5181, 0.5917], ["O", 0.9747, 0.2626, 0.6098], ["O", 0.3042, 0.7643, 0.8061], ["N", 0.241, 0.5329, 0.6267], ["O", 0.9057, 0.9085, 0.9647], ["Si", 0.1333, 0.1352, 0.9196], ["Si", 0.4236, 0.8005, 0.7883], ["O", 0.8805, 0.0764, 0.6067], ["O", 0.8194, 0.5647, 0.8913], ["O", 0.9194, 0.6453, 0.9482], ["O", 0.3213, 0.8819, 0.9236], ["Si", 0.8163, 0.8466, 0.8734], ["O", 0.4539, 0.3088, 0.7599], ["Si", 0.5518, 0.451, 0.8563], ["O", 0.0852, 0.2657, 0.9275], ["O", 0.9835, 0.8165, 0.7898], ["N", 0.1037, 0.8344, 0.9432], ["Si", 0.7722, 0.0499, 0.8198], ["Si", 0.4799, 0.207, 0.7305], ["O", 0.5195, 0.8377, 0.5711], ["O", 0.7721, 0.2204, 0.6525], ["O", 0.959, 0.0927, 0.4726], ["N", 0.3457, 0.2303, 0.4941], ["N", 0.98, 0.5986, 0.8331], ["N", 0.8012, 0.2881, 0.4991], ["Si", 0.9313, 0.3307, 0.5059], ["O", 0.5182, 0.7153, 0.8045], ["Si", 0.1477, 0.3318, 0.7707], ["O", 0.5577, 0.686, 0.699], ["O", 0.0572, 0.3993, 0.6606], ["N", 0.6364, 0.0717, 0.4716], ["O", 0.2059, 0.92, 0.6935], ["Si", 0.914, 0.7074, 0.8072], ["N", 0.6182, 0.9093, 0.7018], ["O", 0.7929, 0.3027, 0.7198], ["O", 0.6859, 0.8956, 0.5264], ["Si", 0.7819, 0.3253, 0.8322], ["Si", 0.393, 0.3536, 0.9257], ["Si", 0.1594, 0.5186, 0.5888], ["Si", 0.9428, 0.9305, 0.768], ["Si", 0.2128, 0.2306, 0.8408], ["Si", 0.0502, 0.1138, 0.5058], ["O", 0.468, 0.4394, 0.819], ["O", 0.0296, 0.0489, 0.9189], ["N", 0.6783, 0.0078, 0.7813], ["N", 0.9082, 0.4253, 0.9712], ["Si", 0.0371, 0.4216, 0.707], ["O", 0.7854, 0.2734, 0.5809], ["O", 0.7019, 0.6167, 0.9618], ["Si", 0.5967, 0.9609, 0.8712], ["Si", 0.9289, 0.5074, 0.8701], ["O", 0.736, 0.108, 0.5393], ["Si", 0.7181, 0.9704, 0.7343], ["O", 0.2677, 0.4024, 0.7854], ["O", 0.6354, 0.5736, 0.6379], ["O", 0.1895, 0.5777, 0.5461], ["O", 0.1726, 0.1164, 0.4809], ["O", 0.1922, 0.9656, 0.6043], ["O", 0.0986, 0.5693, 0.9779], ["Si", 0.1323, 0.3773, 0.9029], ["Si", 0.9285, 0.7101, 0.502], ["O", 0.8597, 0.6525, 0.7678], ["Si", 0.1323, 0.8445, 0.602], ["O", 0.3984, 0.6761, 0.8677], ["Si", 0.7932, 0.6511, 0.9275], ["Si", 0.267, 0.3076, 0.6038], ["O", 0.4894, 0.1013, 0.7597], ["O", 0.5789, 0.1787, 0.9676], ["Si", 0.1053, 0.0079, 0.6989], ["Si", 0.3834, 0.3504, 0.7988], ["O", 0.7763, 0.1872, 0.8292], ["Si", 0.9219, 0.9661, 0.6308], ["O", 0.5942, 0.7125, 0.5067], ["O", 0.0106, 0.6771, 0.7093], ["O", 0.9762, 0.3942, 0.4688], ["O", 0.2935, 0.0422, 0.542], ["Si", 0.4455, 0.9103, 0.9384], ["Si", 0.2639, 0.8085, 0.677], ["Si", 0.5862, 0.4392, 0.5286], ["O", 0.2133, 0.5802, 0.8374], ["O", 0.4197, 0.0171, 0.9696], ["O", 0.9144, 0.4851, 0.7221], ["O", 0.0577, 0.0145, 0.5371], ["N", 0.0147, 0.315, 0.7395], ["Si", 0.2778, 0.6956, 0.8469], ["O", 0.0273, 0.5547, 0.5969], ["O", 0.695, 0.6972, 0.571], ["Si", 0.5031, 0.8085, 0.7027], ["O", 0.4037, 0.0092, 0.6067], ["Si", 0.1661, 0.6914, 0.5216], ["Si", 0.2249, 0.783, 0.924], ["O", 0.2507, 0.1738, 0.5992], ["O", 0.5573, 0.0607, 0.8401], ["O", 0.7617, 0.7719, 0.9094]]}, "structure_after_r2scan": {"lattice_angstrom": [[12.012, 0.0, 0.0], [0.0, 12.012, 0.0], [0.0, 0.0, 33.881]], "sites_fractional": [["In", 0.9328, 0.9254, 0.45], ["In", 0.2441, 0.243, 0.4405], ["In", 0.0107, 0.519, 0.4471], ["In", 0.252, 0.7929, 0.4484], ["In", 0.4821, 0.0075, 0.4416], ["In", 0.7423, 0.1507, 0.4585], ["In", 0.4796, 0.4705, 0.4399], ["In", 0.7263, 0.7288, 0.4179], ["P", 0.1217, 0.3782, 0.4034], ["As", 0.3672, 0.1263, 0.3931], ["P", 0.1074, 0.8768, 0.4035], ["As", 0.3554, 0.6268, 0.4051], ["P", 0.6229, 0.3492, 0.4042], ["As", 0.8584, 0.092, 0.3971], ["P", 0.5953, 0.8721, 0.3942], ["As", 0.8817, 0.6065, 0.3913], ["In", 0.9937, 0.2398, 0.3576], ["In", 0.2335, 0.992, 0.3544], ["In", 0.0056, 0.7489, 0.3534], ["In", 0.2429, 0.4993, 0.3552], ["In", 0.5068, 0.2522, 0.3531], ["In", 0.7285, 0.9871, 0.3509], ["In", 0.4856, 0.7304, 0.3533], ["In", 0.7279, 0.4801, 0.3556], ["P", 0.125, 0.125, 0.3102], ["As", 0.375, 0.375, 0.3102], ["P", 0.125, 0.625, 0.3102], ["As", 0.375, 0.875, 0.3102], ["P", 0.625, 0.125, 0.3102], ["As", 0.875, 0.375, 0.3102], ["P", 0.625, 0.625, 0.3102], ["As", 0.875, 0.875, 0.3102], ["In", 0.004, 0.0, 0.2659], ["In", 0.246, 0.25, 0.2659], ["In", 0.004, 0.5, 0.2659], ["In", 0.246, 0.75, 0.2659], ["In", 0.504, 0.0, 0.2659], ["In", 0.746, 0.25, 0.2659], ["In", 0.504, 0.5, 0.2659], ["In", 0.746, 0.75, 0.2659], ["P", 0.125, 0.375, 0.2216], ["As", 0.375, 0.125, 0.2216], ["P", 0.125, 0.875, 0.2216], ["As", 0.375, 0.625, 0.2216], ["P", 0.625, 0.375, 0.2216], ["As", 0.875, 0.125, 0.2216], ["P", 0.625, 0.875, 0.2216], ["As", 0.875, 0.625, 0.2216], ["In", 0.004, 0.25, 0.1773], ["In", 0.246, 0.0, 0.1773], ["In", 0.004, 0.75, 0.1773], ["In", 0.246, 0.5, 0.1773], ["In", 0.504, 0.25, 0.1773], ["In", 0.746, 0.0, 0.1773], ["In", 0.504, 0.75, 0.1773], ["In", 0.746, 0.5, 0.1773], ["P", 0.125, 0.125, 0.1329], ["As", 0.375, 0.375, 0.1329], ["P", 0.125, 0.625, 0.1329], ["As", 0.375, 0.875, 0.1329], ["P", 0.625, 0.125, 0.1329], ["As", 0.875, 0.375, 0.1329], ["P", 0.625, 0.625, 0.1329], ["As", 0.875, 0.875, 0.1329], ["In", 0.0094, 0.9979, 0.0874], ["In", 0.2374, 0.2571, 0.0891], ["In", 0.0094, 0.4988, 0.0865], ["In", 0.2549, 0.7463, 0.0869], ["In", 0.5032, 0.0012, 0.0872], ["In", 0.7506, 0.2452, 0.0885], ["In", 0.5017, 0.5025, 0.0891], ["In", 0.747, 0.7507, 0.0899], ["P", 0.1408, 0.3876, 0.0414], ["As", 0.3762, 0.1398, 0.049], ["P", 0.1318, 0.8719, 0.0435], ["As", 0.3839, 0.6212, 0.0402], ["P", 0.6318, 0.3797, 0.0479], ["As", 0.8887, 0.1356, 0.0398], ["P", 0.6313, 0.871, 0.0419], ["As", 0.8871, 0.6429, 0.0471], ["In", 0.994, 0.2936, 0.9974], ["In", 0.2434, 0.0181, 0.0056], ["In", 0.0225, 0.7402, 0.9932], ["In", 0.2594, 0.5237, 0.982], ["In", 0.4858, 0.2885, 0.0054], ["In", 0.7794, 0.9778, 0.005], ["In", 0.549, 0.7102, 0.9981], ["In", 0.7667, 0.4962, 0.0087], ["O", 0.7119, 0.0559, 0.7072], ["O", 0.6411, 0.4859, 0.5038], ["O", 0.9672, 0.9655, 0.6676], ["O", 0.7721, 0.665, 0.4812], ["O", 0.766, 0.8896, 0.6514], ["O", 0.7898, 0.7476, 0.8384], ["N", 0.1222, 0.361, 0.5811], ["O", 0.178, 0.267, 0.732], ["Si", 0.475, 0.9426, 0.5902], ["O", 0.3189, 0.2349, 0.8318], ["O", 0.2362, 0.7071, 0.4981], ["N", 0.9944, 0.234, 0.5266], ["O", 0.3802, 0.2088, 0.926], ["Si", 0.9724, 0.9126, 0.93], ["Si", 0.363, 0.2977, 0.5251], ["O", 0.1333, 0.3306, 0.8618], ["O", 0.1472, 0.7563, 0.6366], ["O", 0.7958, 0.882, 0.7408], ["O", 0.1682, 0.7409, 0.881], ["N", 0.8989, 0.8372, 0.5065], ["O", 0.5567, 0.5705, 0.8618], ["O", 0.9109, 0.8721, 0.8893], ["O", 0.9106, 0.4034, 0.5494], ["Si", 0.001, 0.3007, 0.5712], ["Si", 0.5049, 0.0114, 0.7943], ["O", 0.4481, 0.3982, 0.8951], ["O", 0.1269, 0.1011, 0.6886], ["O", 0.859, 0.0001, 0.802], ["O", 0.4178, 0.9114, 0.8014], ["Si", 0.4632, 0.1078, 0.9415], ["N", 0.7075, 0.9515, 0.8619], ["Si", 0.2425, 0.0259, 0.5893], ["Si", 0.6448, 0.6128, 0.4871], ["N", 0.0851, 0.7867, 0.5538], ["Si", 0.5805, 0.7622, 0.551], ["Si", 0.4894, 0.6865, 0.8529], ["Si", 0.97, 0.519, 0.9536], ["Si", 0.618, 0.64, 0.6741], ["Si", 0.6332, 0.875, 0.656], ["Si", 0.8769, 0.5248, 0.5744], ["O", 0.2316, 0.396, 0.9239], ["N", 0.5031, 0.9941, 0.913], ["Si", 0.8435, 0.3356, 0.7539], ["Si", 0.9725, 0.8785, 0.5475], ["O", 0.3818, 0.7897, 0.7428], ["O", 0.0423, 0.4142, 0.7978], ["O", 0.1697, 0.1293, 0.8806], ["Si", 0.8395, 0.6033, 0.7239], ["O", 0.5704, 0.9551, 0.6235], ["Si", 0.6347, 0.5467, 0.5976], ["O", 0.4821, 0.7982, 0.9548], ["O", 0.1711, 0.1125, 0.9637], ["O", 0.6064, 0.6071, 0.4415], ["Si", 0.6935, 0.2197, 0.5443], ["Si", 0.216, 0.203, 0.6935], ["O", 0.3439, 0.1604, 0.6997], ["O", 0.5565, 0.2085, 0.704], ["O", 0.0849, 0.6193, 0.7732], ["O", 0.1888, 0.685, 0.7078], ["O", 0.5711, 0.2796, 0.5371], ["N", 0.7385, 0.6271, 0.6945], ["O", 0.6293, 0.3602, 0.8508], ["Si", 0.0901, 0.6104, 0.7255], ["N", 0.4278, 0.4055, 0.5026], ["O", 0.0039, 0.9688, 0.7427], ["Si", 0.0694, 0.5389, 0.8112], ["Si", 0.1471, 0.4264, 0.6647], ["O", 0.5486, 0.4715, 0.572], ["N", 0.0079, 0.4737, 0.9069], ["N", 0.9447, 0.8672, 0.5981], ["Si", 0.8141, 0.1944, 0.6193], ["O", 0.2492, 0.6799, 0.9543], ["O", 0.8586, 0.6302, 0.5463], ["N", 0.017, 0.6432, 0.4905], ["N", 0.2215, 0.3004, 0.6547], ["O", 0.3216, 0.9672, 0.4702], ["O", 0.7847, 0.3684, 0.7945], ["O", 0.1161, 0.2007, 0.8036], ["O", 0.3352, 0.3062, 0.5714], ["N", 0.3894, 0.4003, 0.9737], ["O", 0.8475, 0.3661, 0.8639], ["Si", 0.2623, 0.0593, 0.4995], ["Si", 0.6897, 0.1866, 0.7008], ["O", 0.5004, 0.0154, 0.55], ["N", 0.1114, 0.4758, 0.7123], ["O", 0.5305, 0.8111, 0.8691], ["Si", 0.6171, 0.9979, 0.5255], ["O", 0.3542, 0.7999, 0.6711], ["O", 0.6029, 0.7498, 0.6443], ["O", 0.7617, 0.4972, 0.5956], ["O", 0.9351, 0.2468, 0.6072], ["O", 0.2665, 0.7527, 0.8095], ["N", 0.1937, 0.5185, 0.6328], ["O", 0.8849, 0.8996, 0.9676], ["Si", 0.1053, 0.1294, 0.9233], ["Si", 0.3837, 0.7871, 0.7895], ["O", 0.8334, 0.0631, 0.6147], ["O", 0.7911, 0.5528, 0.8955], ["O", 0.8962, 0.639, 0.9505], ["O", 0.297, 0.8725, 0.9208], ["Si", 0.7876, 0.8363, 0.8746], ["O", 0.4212, 0.2922, 0.7598], ["Si", 0.5186, 0.4383, 0.8567], ["O", 0.0574, 0.2609, 0.9307], ["O", 0.9458, 0.7978, 0.7905], ["N", 0.0815, 0.8337, 0.9451], ["Si", 0.7377, 0.036, 0.8197], ["Si", 0.4434, 0.1896, 0.7301], ["O", 0.4724, 0.8134, 0.5733], ["O", 0.7542, 0.223, 0.6605], ["O", 0.9168, 0.0799, 0.478], ["N", 0.3164, 0.1939, 0.4969], ["N", 0.9464, 0.582, 0.8352], ["N", 0.7667, 0.265, 0.505], ["Si", 0.8925, 0.322, 0.5068], ["O", 0.4797, 0.7027, 0.8055], ["Si", 0.112, 0.3109, 0.773], ["O", 0.5088, 0.6599, 0.7022], ["O", 0.0131, 0.3699, 0.6637], ["N", 0.6147, 0.0372, 0.4776], ["O", 0.1642, 0.8949, 0.6959], ["Si", 0.8787, 0.6885, 0.8085], ["N", 0.5763, 0.8823, 0.704], ["O", 0.7496, 0.2593, 0.7342], ["O", 0.655, 0.8697, 0.5371], ["Si", 0.7491, 0.3111, 0.8361], ["Si", 0.3657, 0.3474, 0.9285], ["Si", 0.1218, 0.5068, 0.5924], ["Si", 0.9043, 0.9115, 0.7685], ["Si", 0.1873, 0.2171, 0.8436], ["Si", 0.0147, 0.1043, 0.5089], ["O", 0.4354, 0.4231, 0.8196], ["O", 0.0011, 0.0442, 0.922], ["N", 0.6424, 0.9934, 0.7817], ["N", 0.8914, 0.4197, 0.976], ["Si", 0.9936, 0.3941, 0.7099], ["O", 0.7333, 0.255, 0.5875], ["O", 0.6827, 0.614, 0.9662], ["Si", 0.5651, 0.9471, 0.871], ["Si", 0.8969, 0.4928, 0.8725], ["O", 0.7019, 0.0853, 0.5457], ["Si", 0.6777, 0.9483, 0.7346], ["O", 0.234, 0.3819, 0.786], ["O", 0.5898, 0.5424, 0.6415], ["O", 0.1565, 0.5713, 0.5517], ["O", 0.1337, 0.0877, 0.483], ["O", 0.15, 0.9481, 0.6075], ["O", 0.0762, 0.5629, 0.9795], ["Si", 0.1067, 0.371, 0.905], ["Si", 0.8912, 0.6949, 0.5059], ["O", 0.8206, 0.6287, 0.7708], ["Si", 0.0868, 0.8288, 0.6031], ["O", 0.3648, 0.6589, 0.8694], ["Si", 0.7699, 0.6448, 0.9299], ["Si", 0.2269, 0.2848, 0.6041], ["O", 0.4516, 0.0856, 0.7603], ["O", 0.5565, 0.1649, 0.9685], ["Si", 0.0653, 0.985, 0.6998], ["Si", 0.3519, 0.3336, 0.7987], ["O", 0.7432, 0.1729, 0.8311], ["Si", 0.877, 0.9461, 0.6333], ["O", 0.558, 0.6954, 0.5091], ["O", 0.9642, 0.6466, 0.711], ["O", 0.9208, 0.3885, 0.4682], ["O", 0.2543, 0.0055, 0.5421], ["Si", 0.418, 0.902, 0.9381], ["Si", 0.2186, 0.7838, 0.6774], ["Si", 0.5486, 0.4141, 0.5295], ["O", 0.1791, 0.5632, 0.8384], ["O", 0.3894, 0.0098, 0.969], ["O", 0.8679, 0.4555, 0.7245], ["O", 0.0133, 0.0079, 0.5415], ["N", 0.9759, 0.2933, 0.7448], ["Si", 0.2434, 0.6777, 0.8488], ["O", 0.9871, 0.5383, 0.5995], ["O", 0.6442, 0.6676, 0.5757], ["Si", 0.4576, 0.7845, 0.7039], ["O", 0.3613, 0.9919, 0.6079], ["Si", 0.1267, 0.6781, 0.5239], ["Si", 0.2001, 0.7757, 0.926], ["O", 0.2057, 0.1528, 0.596], ["O", 0.5224, 0.046, 0.8404], ["O", 0.7359, 0.765, 0.9123]]}, "definitions": "The barrier for holes is the channel's valence edge less the insulator's, and that for electrons is the insulator's conduction edge less the channel's. By our own rule, the glass's valence edge passes over one filled level for every 20 anions, which in oxides usually puts it 0.2 to 0.7 eV under the highest, and with nitrogen can put it further. Its conduction edge passes over up to as many empty levels that are spread over fewer than ten atoms.", "notes_on_the_results": {"why_null": "Most of this design's stacks have no gap, so charge can cross their interfaces and pin the line-up. The mean barriers are left null, as are those of each stack with no gap."}, "run_times": ["r²SCAN and HSE06 on the channel's crystal in our DFT code (8 atoms): 118 s on 16 vCPUs (AMD EPYC).", "melt, quench and vibrations of the glass with PET-MAD, 6 runs (121 atoms): 1,526 to 1,768 s each on 4 vCPUs (Intel Xeon).", "r²SCAN relaxation of the glass in our DFT code, 6 runs (121 atoms): 119 to 493 s each on 16 vCPUs (AMD EPYC, Intel Xeon).", "levels of the glass in our DFT code, once with HSE06 and twice with dielectric-dependent PBE0, 6 runs (121 atoms): 172 to 542 s each on 16 vCPUs (AMD EPYC, Intel Xeon).", "melt and quench of the insulator on the channel with PET-MAD, 10 runs (271 atoms): 599 to 2,155 s each on 16 vCPUs (AMD EPYC, Intel Xeon).", "r²SCAN relaxation of the stack in our DFT code, 10 runs (271 atoms): 300 to 560 s each on 16 vCPUs (AMD EPYC, Intel Xeon)."]}